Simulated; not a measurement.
{"formula": "Sr2RhIr3Ge4", "space_group": "P-4m2", "property": "Bader charges", "method": {"name": "r²SCAN, with Bader's analysis of the density", "program": "our DFT code", "known_error": "In our tests on over 100 crystals, our DFT code's and VASP's mean charges of an element differed by 0.01 e in the median, and by about 0.3 e at most, in perchlorates, where our DFT code's match a calculation with all the electrons."}, "notes": ["Sites are numbered by element in the order of the structure's list, and are given only where an element's atoms differ by 0.05 e or more.", "A Bader charge is not an oxidation state: in a salt it's usually smaller, and in an alloy it also counts how the atoms share the space.", "Our own script averages the atoms' charges, and gives any maximum of the density on a bond between two like atoms of a non-metal or metalloid to those atoms.", "Electrons between the atoms, as in an electride, count as an atom's unless the density has a maximum there.", "The values leave out spin–orbit coupling."], "structure": {"cell": {"a": 4.294, "c": 10.189}, "sites": [["Sr", "2g", 0, 0.5, 0.2508], ["Rh", "1a", 0, 0, 0], ["Ir", "1b", 0.5, 0.5, 0], ["Ir", "2g", 0, 0.5, 0.6258], ["Ge", "1c", 0.5, 0.5, 0.5], ["Ge", "1d", 0, 0, 0.5], ["Ge", "2g", 0, 0.5, 0.8749]], "relaxed_in": "r²SCAN", "starting_structure": "a calculated one from the Alexandria database"}, "values": {"mean_charges_e": {"Sr": 1.41, "Rh": -0.53, "Ir": -1.13, "Ge": 0.27}, "charges_of_unlike_sites_e": {"Ir1": -0.92, "Ir2": -1.23, "Ge1": 0.36, "Ge2": 0.36, "Ge3": 0.18}, "mean_basin_volumes_Å3": {"Sr": 16.9, "Rh": 19.5, "Ir": 23.8, "Ge": 15.8}}, "ground_state": {"method": "r²SCAN", "program": "our DFT code", "energy_above_hull_meV_per_atom": 62, "magnetic_order": "none"}, "run_times": {"this_property": ["Our DFT code, r²SCAN single point with Bader charges (10 atoms, 486 k-points): 50 s on 4 vCPUs (AMD EPYC)."]}}